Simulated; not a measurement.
{"material": "amorphous SiO₂/largely crystalline HfO₂ with an oxide layer of 50% Sc and 50% Y", "family": "dipole layers between amorphous silica and largely crystalline hafnia", "design": {"dopant": "Y", "codopant": "Sc", "share": 50}, "added_cations_1e14_per_cm2": {"Sc": 3.63, "Y": 3.63}, "method": "Learned potentials made this structure. NEP89 quenched the two films, and PET-MAD relaxed them, and then, with every mass set to 25 u, melted the middle of the stack at 5000 K, held it at 3200 K for 4.5 ps, cooled it to 1400 K in 9 ps and then to 100 K, and relaxed it. r²SCAN at 500 eV (PAW, Γ point, dipole correction) then relaxed it for up to 12 steps, towards 0.12 eV/Å. Atoms tagged 0 stayed where the potentials put them, and those tagged 2 moved as one body. The undoped stacks' and crystalline oxides' values were calculated beforehand in the DFT code, with the same PAW files. A threshold shift is the vacuum step of a blank, which is the same stack with a layer of HfO₂, less this stack's.", "check_against_measurements": "This method missed its check: for six elements, differences between mean shifts were 0.32 V off, where 0.25 was allowed and predicting no change gives 0.44. That supports a large change's direction, and not its size. The other quantities are unchecked. Measured with Sc alone, in other stacks: −0.05 V for a whole film of its oxide, with fixed charge taken out (Adachi et al., ECS Transactions 11(4), 157, 2007). Measured with Y alone, in other stacks: −0.14 V for 0.1 nm of its oxide, and −0.22 V for 0.7 nm (Zheng et al., IEEE Transactions on Electron Devices, 2022).", "limits": "There is no silicon channel, gate metal or fixed charge, and the layer was put at the interface by hand. The potentials have no explicit long-range electrostatics. PET-MAD's energies favour large dipoles more than r²SCAN's do, so it probably exaggerates differences between layers. The slab's free faces can set its gap. The melt's height is fixed by an assumed volume for each oxide, which the added thickness mostly repeats.", "note": "This is one small glass. Its step scatters from glass to glass by 0.6 to 1.2 V, depending on the layer, so only the mean of many is a prediction. A state's shares are as the DFT code divides it among the atoms, and another division would give other shares.", "zero_of_the_shifts": "The blank only adds HfO₂ to HfO₂, which should shift nothing, yet its vacuum step lies 0.26 ± 0.05 V from that of the stack with no layer, for an unknown cause. So the zero of these shifts is unsure by about that much, and those from the blank were mostly more negative than the measured ones.", "threshold_shift_of_all_cells_V": {"mean": -0.287, "standard_error": 0.081, "cells": 128, "mean_from_the_stack_with_no_layer": -0.023}, "r2SCAN": {"vacuum_step_hafnia_less_silica_eV": -0.875, "slab_gap_eV": 3.625, "highest_filled_state_shares": {"Si": 0.0, "O": 0.94, "Hf": 0.06, "Y": 0.0, "Sc": 0.0}, "lowest_empty_state_shares": {"Si": 0.0, "O": 0.49, "Hf": 0.49, "Y": 0.01, "Sc": 0.01}, "threshold_shift_V": -0.286, "largest_force_left_eV_per_angstrom": 0.103, "dopants": {"Sc": {"effective_coordination_number": 4.34, "oxygen_bond_angstrom": 2.033, "share_of_its_oxygens_on_Si": 0.53, "share_of_its_oxygens_on_Hf": 0.53}, "Y": {"effective_coordination_number": 5.83, "oxygen_bond_angstrom": 2.286, "share_of_its_oxygens_on_Si": 0.32, "share_of_its_oxygens_on_Hf": 0.8}}, "Si_O_Si_bridges": 40, "oxygens_on_one_Si": 16, "O_O_bonds": 0}, "structure_from_the_learned_potentials": {"cell_angstrom": [10.5, 10.5, 29.0], "elements": "Si Si O O Si O Si O Si Si O O O O O O Si O O Si O O Si O O O O O Si O O O O Si O O Si Si O O Si O Si Si O O Si Si O O O O O O Si O O O O O O O Si O O Si O Si Si O O Si O O O O O O Hf O Hf O O O Hf O O O O O O O Hf O O Hf O O O Hf O Hf Hf Hf Hf O Hf O Hf Hf O Hf O O O O O Hf O O Hf Hf O O Hf Hf O O O O O O O O O Hf Hf O O O Hf O Hf Hf O O Y O O Sc O O O O Sc Y O Y O O O Sc Sc Y", "tags": "01010000111000011101111001001111111001100001110001010110001110011110111022211112211121111122122211112122122121122121211221212111121112221121111211111111111111111111", "positions_angstrom": [[4.026, 0.804, 6.076], [5.518, 3.432, 14.045], [7.85, 9.579, 5.23], [7.925, 6.656, 9.72], [6.425, 9.243, 5.988], [7.815, 1.216, 8.444], [9.622, 6.257, 5.906], [5.628, 2.714, 8.724], [7.944, 6.511, 12.822], [1.69, 1.466, 11.257], [2.52, 2.619, 12.105], [0.784, 2.546, 5.386], [5.471, 4.987, 5.437], [0.204, 5.222, 5.205], [9.85, 6.064, 7.524], [5.746, 7.97, 9.612], [6.681, 1.742, 9.524], [1.776, 9.467, 8.864], [6.724, 6.075, 7.498], [6.458, 6.576, 9.047], [10.414, 4.594, 9.727], [4.64, 4.089, 12.848], [2.428, 6.68, 13.306], [9.876, 7.841, 5.559], [8.093, 5.905, 5.396], [4.41, 10.404, 14.534], [2.8, 4.302, 5.325], [1.184, 4.244, 7.398], [8.732, 7.926, 10.305], [5.922, 0.353, 9.99], [1.537, 6.576, 8.688], [3.695, 3.955, 10.275], [0.148, 1.703, 11.182], [4.768, 4.081, 9.038], [5.645, 5.317, 9.625], [3.598, 0.368, 7.61], [8.024, 10.09, 8.354], [3.339, 4.039, 11.859], [8.724, 7.658, 11.923], [4.524, 2.376, 5.92], [1.084, 0.961, 5.689], [5.212, 10.276, 5.604], [9.383, 9.387, 5.8], [2.739, 9.072, 11.495], [1.98, 10.443, 12.031], [2.316, 1.447, 9.734], [1.238, 4.073, 5.786], [2.177, 0.593, 8.399], [4.113, 4.438, 7.577], [6.434, 2.266, 13.446], [6.049, 7.687, 5.59], [6.364, 6.726, 12.879], [2.629, 0.649, 5.208], [8.088, 9.365, 9.836], [5.528, 9.353, 10.506], [6.734, 9.429, 7.59], [9.28, 9.691, 7.405], [1.032, 0.646, 7.276], [7.43, 2.508, 10.683], [9.317, 2.404, 15.461], [2.483, 5.398, 12.281], [10.432, 10.447, 5.107], [4.257, 4.004, 6.02], [3.216, 8.152, 12.792], [6.6, 4.26, 15.046], [1.222, 8.023, 9.363], [10.142, 8.019, 9.616], [0.467, 5.274, 8.418], [10.484, 2.095, 14.315], [1.002, 7.216, 13.856], [1.745, 7.967, 10.916], [6.55, 6.152, 5.903], [5.503, 9.77, 23.081], [7.969, 8.35, 21.738], [2.954, 9.893, 23.194], [5.962, 7.847, 18.369], [4.742, 5.254, 17.407], [0.29, 1.141, 21.205], [3.141, 1.112, 15.55], [10.476, 9.921, 23.237], [9.805, 1.346, 22.884], [4.907, 10.256, 19.131], [7.872, 9.732, 17.386], [4.731, 2.989, 18.767], [9.572, 4.684, 22.751], [1.064, 7.618, 16.787], [7.554, 2.543, 19.9], [7.868, 10.137, 19.799], [9.738, 8.918, 15.239], [0.228, 4.815, 21.076], [3.065, 6.551, 23.122], [7.993, 4.498, 21.567], [3.59, 1.238, 18.965], [0.569, 3.01, 23.031], [8.438, 6.376, 23.212], [6.725, 9.955, 21.511], [2.201, 1.196, 17.438], [10.204, 8.753, 18.67], [5.337, 5.111, 21.028], [3.462, 4.614, 19.07], [5.533, 1.294, 21.275], [1.158, 9.64, 17.593], [4.208, 8.233, 22.632], [1.898, 3.006, 21.505], [5.742, 3.078, 17.028], [2.721, 8.26, 21.218], [1.61, 9.956, 21.588], [2.231, 9.93, 19.408], [4.26, 1.046, 22.885], [8.446, 1.206, 18.622], [10.132, 0.642, 17.428], [9.63, 8.025, 22.789], [0.378, 6.436, 23.093], [5.362, 8.264, 20.936], [2.798, 4.798, 21.277], [4.598, 1.176, 17.014], [5.786, 1.737, 23.893], [9.916, 6.988, 15.865], [7.053, 10.149, 14.892], [8.656, 2.956, 23.593], [6.934, 6.325, 21.694], [8.302, 4.28, 19.437], [8.044, 0.866, 22.163], [10.061, 4.931, 15.822], [4.328, 4.934, 22.786], [6.424, 6.391, 17.148], [8.531, 6.451, 14.37], [1.814, 10.025, 15.502], [2.269, 2.938, 19.494], [3.484, 3.01, 22.955], [3.476, 8.695, 17.381], [7.932, 6.426, 19.803], [3.52, 6.463, 14.489], [5.557, 6.762, 23.068], [2.738, 1.142, 21.363], [1.692, 6.46, 21.524], [8.692, 4.281, 14.52], [2.194, 4.66, 17.505], [6.016, 4.289, 23.573], [3.038, 6.597, 19.264], [3.959, 8.474, 19.349], [0.319, 8.165, 21.248], [8.349, 8.346, 18.885], [6.845, 2.803, 22.653], [5.894, 9.284, 12.109], [10.056, 3.297, 13.3], [5.722, 9.699, 16.8], [1.453, 2.302, 15.012], [7.218, 1.747, 17.155], [8.768, 0.141, 15.735], [7.161, 4.488, 17.785], [8.303, 4.943, 12.506], [8.414, 7.018, 17.18], [3.905, 9.488, 10.524], [0.724, 9.366, 14.034], [2.995, 6.631, 16.657], [9.647, 3.11, 18.591], [0.731, 3.044, 17.181], [5.675, 7.586, 15.715], [4.493, 2.907, 15.234], [10.154, 0.581, 13.892], [5.124, 7.826, 13.807], [6.041, 0.344, 13.442], [9.314, 3.408, 11.109]]}, "structure_after_r2SCAN": {"cell_angstrom": [10.5, 10.5, 29.0], "elements": "Si Si O O Si O Si O Si Si O O O O O O Si O O Si O O Si O O O O O Si O O O O Si O O Si Si O O Si O Si Si O O Si Si O O O O O O Si O O O O O O O Si O O Si O Si Si O O Si O O O O O O Hf O Hf O O O Hf O O O O O O O Hf O O Hf O O O Hf O Hf Hf Hf Hf O Hf O Hf Hf O Hf O O O O O Hf O O Hf Hf O O Hf Hf O O O O O O O O O Hf Hf O O O Hf O Hf Hf O O Y O O Sc O O O O Sc Y O Y O O O Sc Sc Y", "tags": "01010000111000011101111001001111111001100001110001010110001110011110111022211112211121111122122211112122122121122121211221212111121112221121111211111111111111111111", "positions_angstrom": [[4.026, 0.804, 6.076], [5.697, 3.453, 13.894], [7.85, 9.579, 5.23], [7.945, 6.657, 9.718], [6.425, 9.243, 5.988], [7.815, 1.216, 8.444], [9.622, 6.257, 5.906], [5.628, 2.714, 8.724], [8.065, 6.511, 12.801], [1.749, 1.484, 11.213], [2.582, 2.619, 12.076], [0.784, 2.546, 5.386], [5.471, 4.987, 5.437], [0.204, 5.222, 5.205], [9.85, 6.064, 7.524], [5.765, 7.955, 9.55], [6.695, 1.759, 9.519], [1.781, 9.483, 8.872], [6.724, 6.075, 7.498], [6.482, 6.556, 9.044], [10.442, 4.605, 9.737], [4.739, 4.094, 12.744], [2.535, 6.695, 13.25], [9.876, 7.841, 5.559], [8.093, 5.905, 5.396], [4.694, 10.397, 14.414], [2.8, 4.302, 5.325], [1.184, 4.244, 7.398], [8.756, 7.929, 10.288], [5.951, 0.372, 10.018], [1.541, 6.579, 8.669], [3.682, 3.969, 10.23], [0.203, 1.69, 11.113], [4.778, 4.082, 9.026], [5.674, 5.296, 9.624], [3.598, 0.368, 7.61], [8.024, 10.09, 8.354], [3.396, 4.042, 11.824], [8.812, 7.676, 11.899], [4.524, 2.376, 5.92], [1.084, 0.961, 5.689], [5.212, 10.276, 5.604], [9.383, 9.387, 5.8], [2.794, 9.076, 11.406], [2.074, 10.46, 11.959], [2.374, 1.479, 9.699], [1.238, 4.073, 5.786], [2.177, 0.593, 8.399], [4.113, 4.438, 7.577], [6.547, 2.264, 13.261], [6.049, 7.687, 5.59], [6.481, 6.68, 12.815], [2.629, 0.649, 5.208], [8.082, 9.366, 9.836], [5.576, 9.333, 10.443], [6.734, 9.429, 7.59], [9.28, 9.691, 7.405], [1.032, 0.646, 7.276], [7.467, 2.532, 10.653], [9.622, 2.495, 15.362], [2.55, 5.404, 12.244], [10.432, 10.447, 5.107], [4.257, 4.004, 6.02], [3.275, 8.181, 12.717], [6.819, 4.24, 14.884], [1.225, 8.025, 9.338], [10.148, 8.047, 9.566], [0.467, 5.274, 8.418], [10.79, 2.201, 14.219], [1.119, 7.223, 13.818], [1.759, 7.977, 10.886], [6.55, 6.152, 5.903], [5.748, 9.844, 22.867], [8.214, 8.425, 21.525], [3.199, 9.968, 22.98], [6.268, 7.93, 18.16], [5.098, 5.316, 17.269], [0.529, 1.231, 20.985], [3.452, 1.153, 15.427], [10.722, 9.996, 23.024], [10.05, 1.422, 22.671], [5.242, 10.314, 19.02], [8.172, 9.831, 17.225], [5.075, 3.052, 18.59], [9.817, 4.759, 22.538], [1.361, 7.689, 16.656], [7.826, 2.643, 19.675], [8.166, 10.229, 19.627], [10.012, 9.016, 15.114], [0.458, 4.894, 20.851], [3.31, 6.626, 22.908], [8.238, 4.573, 21.354], [3.946, 1.311, 18.811], [0.814, 3.084, 22.817], [8.683, 6.451, 22.998], [6.97, 10.03, 21.298], [2.538, 1.249, 17.289], [10.5, 8.858, 18.512], [5.568, 5.162, 20.798], [3.834, 4.678, 18.925], [5.778, 1.369, 21.062], [1.449, 9.721, 17.421], [4.453, 8.308, 22.419], [2.143, 3.08, 21.292], [6.079, 3.146, 16.843], [2.966, 8.335, 21.005], [1.855, 10.031, 21.374], [2.529, 10.004, 19.229], [4.505, 1.122, 22.671], [8.762, 1.286, 18.455], [10.455, 0.735, 17.256], [9.875, 8.1, 22.576], [0.623, 6.511, 22.88], [5.634, 8.298, 20.749], [3.044, 4.873, 21.064], [4.934, 1.21, 16.868], [6.031, 1.812, 23.679], [10.232, 7.073, 15.692], [7.355, 10.234, 14.713], [8.901, 3.031, 23.38], [7.179, 6.4, 21.481], [8.618, 4.363, 19.236], [8.289, 0.941, 21.95], [10.378, 5.026, 15.7], [4.573, 5.009, 22.573], [6.753, 6.474, 16.946], [8.669, 6.496, 14.339], [2.093, 10.092, 15.343], [2.604, 3.001, 19.297], [3.73, 3.086, 22.742], [3.785, 8.804, 17.202], [8.191, 6.493, 19.605], [3.677, 6.494, 14.381], [5.802, 6.838, 22.855], [2.983, 1.217, 21.15], [1.937, 6.535, 21.31], [8.965, 4.337, 14.48], [2.54, 4.73, 17.37], [6.262, 4.364, 23.359], [3.388, 6.675, 19.039], [4.254, 8.554, 19.156], [0.561, 8.227, 21.043], [8.648, 8.431, 18.706], [7.091, 2.878, 22.44], [5.96, 9.211, 12.029], [10.324, 3.394, 13.21], [6.03, 9.744, 16.6], [1.759, 2.379, 14.91], [7.556, 1.822, 16.957], [9.049, 0.249, 15.589], [7.539, 4.56, 17.525], [8.478, 4.962, 12.481], [8.73, 7.125, 17.034], [3.955, 9.46, 10.427], [0.974, 9.459, 13.902], [3.29, 6.693, 16.57], [9.971, 3.167, 18.452], [1.1, 3.092, 17.095], [5.924, 7.64, 15.531], [4.71, 2.944, 15.114], [10.453, 0.692, 13.791], [5.242, 7.85, 13.677], [6.284, 0.335, 13.275], [9.367, 3.395, 11.088]]}, "run_times": ["melt and quench of 2 cells with the learned potential PET-MAD, 64 runs (164 atoms): 2,066 to 5,312 s each on 4 vCPUs (AMD EPYC, Intel Xeon).", "r²SCAN relaxation, 128 runs (164 atoms): 88 to 698 s each on 16 vCPUs (AMD EPYC, Intel Xeon).", "HSE06 single point, 4 runs (164 atoms): 453 to 908 s each on 16 vCPUs (AMD EPYC, Intel Xeon)."]}